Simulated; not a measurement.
{"formula": "YCl3", "space_group": "C2/m", "property": "relaxed structure and ground state", "method": {"name": "optB86b-vdW", "program": "VASP 6.6.1", "in_general": "The crystal is relaxed with density functional theory in VASP, a plane-wave PAW code, using optB86b-vdW, a nonlocal van der Waals functional, with spin. DFT starts from a learned potential's guess (PET-MAD or PET-OMat) where that lies near the starting structure, and from the starting structure too where the guess goes far. A few collinear magnetic orders are tried wherever a moment survives, and the relaxation keeps the starting symmetry unless such an order lowers it. All this is at 0 K, for perfectly ordered crystals, without zero-point energy, spin–orbit coupling or a Hubbard U. VASP gives the energies, forces and stresses, and our own optimiser moves the atoms and the cell, with the stress corrected for the finite cutoff."}, "structure": {"cell": {"a": 6.853, "b": 11.753, "c": 6.344, "beta": 111.06}, "sites": [["Y", "4g", 0, 0.167, 0], ["Cl", "4i", 0.2221, 0, 0.2528], ["Cl", "8j", 0.2408, 0.1764, 0.7551]], "relaxed_in": "optB86b-vdW", "starting_structure": "a measured one from the Crystallography Open Database", "before_relaxation": {"space_group": "C2/m", "cell": {"a": 6.92, "b": 11.94, "c": 6.44, "beta": 111}, "sites": [["Y", "4g", 0, 0.166, 0], ["Cl", "4i", 0.211, 0, 0.247], ["Cl", "8j", 0.229, 0.179, 0.76]]}}, "values": {"volume_Å3_per_atom": 29.8, "density_g_per_cm3": 2.72, "formation_energy_eV_per_atom": -2.513, "band_gap_eV": 4.48, "least_direct_gap_eV": 4.57, "magnetic_order": "none"}, "measured": ["Measured at an unlisted temperature: a = 6.920 Å, b = 11.940 Å, c = 6.440 Å and β = 111.00° (Templeton and Carter, Journal of Physical Chemistry 58, 940, 1954; COD 1528118). The relaxed volume is 4.0% smaller. In the measured cell, the relaxed fractional coordinates put every atom within 0.11 Å of its measured place."], "notes_on_the_results": {"notes": ["Relaxed YCl₃: space group C2/m, 8 atoms in the primitive cell, 29.80 Å³ per atom, 2.72 g/cm³", "Neighbours: Y has 6 Cl at 2.64 Å [YCl₆ octahedron, angles 83 to 93°]. Cl1 has 2 Y at 2.64 Å (96° apart). Cl2 has 2 Y at 2.64 Å (97° apart). The shortest Y–Y distance is 3.93 Å.", "The strongest bonds, judged by their lengths, form layers, and the shortest contact between those is Cl–Cl at 3.70 Å.", "Formation energy: −2.513 eV per atom, from hcp Y (space group P6_3/mmc) and Cl₂ molecules.", "Magnetism: no moments survive from a start with parallel spins.", "Band gap (optB86b-vdW): 4.48 eV, indirect, from Γ to the zone-boundary point k = (0, 1, 0). The least direct gap is 4.57 eV, at the zone-boundary point k = (0, 1, 0). Here k is in the reciprocal axes of the conventional cell."]}, "run_times": {"this_calculation": ["VASP, optB86b-vdW single point (8 atoms, 3×3×3 k-mesh, spin-polarised, light settings): 37 s on 16 vCPUs (AMD EPYC).", "The learned potential PET-OMat, finite-difference Hessian to precondition DFT's relaxation, 2 runs (8 atoms): 10 to 11 s each on 4 vCPUs (AMD EPYC).", "VASP, optB86b-vdW relaxation, 2 runs (8 atoms): 5.1 min (96 k-points, 3 steps) and 5.2 min (3×3×3 k-mesh, 10 steps) on 16 vCPUs (AMD EPYC).", "VASP, optB86b-vdW single point with band energies (8 atoms, 36 k-points, bands at 107 k-points): 1.8 min on 16 vCPUs (AMD EPYC).", "Together these used 3.4 vCPU-hours."]}}